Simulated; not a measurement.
{"formula": "SrGa2O(BO3)2", "space_group": "R32", "property": "spin–orbit splittings at the band edges", "method": {"name": "r²SCAN with spin–orbit coupling", "program": "dft", "known_error": "In our tests on 11 semiconductors with no atom heavier than tellurium, r²SCAN's split-off energies were typically 5% under the measured ones (in Carrier and Wei, arXiv:cond-mat/0403409), while its gaps are usually too narrow, and its spin splittings have had only one test against measurement (Sakano et al., arXiv:1205.3005)."}, "notes": ["The bands, and so the gap, were made self-consistent with spin–orbit coupling, with no atom moved.", "Coordinates of k are in the reciprocal axes of the conventional cell.", "The remaining notes are on the crystal's structure and ground state.", "The gap in r²SCAN is typically 20 to 30% too narrow, by our tests."], "caution": "The crystal's structure or ground state is in some doubt; see the notes after the results.", "values": {"r²SCAN_gap_without_the_coupling_eV": 4.53, "r²SCAN_gap_with_the_coupling_eV": 4.53, "valence_top_at": "near k = (0.48, 0, 0.54)", "conduction_bottom_at": "Γ", "valence_spin_splitting_meV": 1, "valence_spin_splitting_coefficient_α_eV_Å": "under 0.05", "conduction_spin_splitting_meV": 0, "conduction_spin_splitting_coefficient_α_eV_Å": "under 0.05"}, "structure": {"cell": {"a": 4.938, "c": 24.954}, "sites": [["Sr", "3a", 0, 0, 0], ["Ga", "6c", 0, 0, 0.4301], ["B", "6c", 0, 0, 0.2659], ["O", "3b", 0, 0, 0.5], ["O", "18f", 0.0384, 0.7434, 0.2685]], "relaxed_in": "r²SCAN", "starting_structure": "a calculated one from the Alexandria database"}, "ground_state": {"method": "r²SCAN", "program": "dft", "energy_above_hull_meV_per_atom": 46, "magnetic_order": "none"}, "notes_on_the_results": {"notes": ["Without the coupling, neither edge is a threefold level that lies clear of the other bands, so no split-off energy is given.", "Spins at the valence edge: the band's two branches lie within 1 meV of each other. Near the zone-boundary point k = (0.5, 0, 0.5) they have no splitting that is linear in k, or one with a coefficient under 0.05 eV Å. The fit gives about 0.009, which is too small to be resolved here.", "Spins at the conduction edge: the band's two branches lie within 1 meV of each other. Near Γ they have no splitting that is linear in k, or one with a coefficient under 0.05 eV Å.", "The remaining notes are on the crystal's structure and ground state.", "Another structure of this formula, a measured one (COD 6000027) in space group Cmcm, lies 40 meV per atom below the crystal."]}, "run_times": {"this_property": ["r²SCAN+SOC single point with band energies (12 atoms, 64 k-points, with a search for the band edges over many further k-points): 18 s on 16 vCPUs (AMD EPYC)."]}}